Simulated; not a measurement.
{"formula": "Y2Co2IrB6", "space_group": "Cmmm", "property": "Mössbauer parameters", "of": {"nucleus": "193Ir"}, "method": {"name": "r²SCAN", "program": "dft", "known_error": "These runs use's own PAW data, which differ from the ground state's."}, "notes": ["Spin–orbit coupling is left out, which can move the gradients at and beside Ir. In our tests it moved some heavy elements' by next to nothing, and Bi's in Bi₂Se₃ by over half.", "The remaining notes are on the crystal's structure and ground state.", "r²SCAN puts the magnetic metals Cr, Fe and Co too low in energy beside many of their compounds, so one that has been made can seem unstable, most of all where that element is among its competing phases."], "values": {"sites": {"Ir": {"isomer_shift_mm_per_s": 1.04, "quadrupole_splitting_mm_per_s": -4.56, "Vzz_1e21_V_per_m2": -27.9, "asymmetry": 0.61, "Vzz_axis": "along a"}}}, "structure": {"cell": {"a": 7.931, "b": 8.553, "c": 3.505}, "sites": [["Y", "4i", 0, 0.2222, 0], ["Co", "4g", 0.2667, 0, 0], ["Ir", "2c", 0.5, 0, 0.5], ["B", "4h", 0.1092, 0, 0.5], ["B", "8q", 0.237, 0.3534, 0.5]], "relaxed_in": "r²SCAN", "starting_structure": "a calculated one, made by putting other elements into a structure from the Materials Project or the Crystallography Open Database and relaxing it with the learned potential PET-OMat"}, "ground_state": {"method": "r²SCAN", "program": "dft", "energy_above_hull_meV_per_atom": 31, "magnetic_order": "none"}, "notes_on_the_results": {"notes": ["The parameters are for atoms at rest. Velocities are for the γ ray of 73 keV. The splitting has the sign of eQVzz, for the ground level's tabulated quadrupole moment Q of +751 mb (Stone, IAEA, INDC(NDS)-0833, 2021).", "By Löwdin's projections in the DFT code, Ir's d orbitals hold 7.84 electrons, and dxy + dx²−y² − (dxz + dyz)/2 − dz² is +0.14, with z along the axis of Vzz. These counts move charge from anions to cations, so they compare only between sites with like neighbours, and to about 0.03 electron. A positive imbalance makes Vzz more positive, but uneven p orbitals, which aren't counted, often outweigh it.", "The isomer shift is against Ir metal, from the density at the nucleus by a straight line that is fitted to the measured shifts of 7 sites. So few sites make the known error itself unsure, and five of them are complex ions, which we calculated in salts of our own choice."]}, "run_times": {"this_property": ["r²SCAN single point with electric field gradients (11 atoms, 1,536 k-points): 30 s on 4 vCPUs (Intel Xeon).", "r²SCAN single point with electric field gradients on a coarser k-mesh as a check (11 atoms, 800 k-points): 34 s on 4 vCPUs (Intel Xeon).", "r²SCAN single point (11 atoms, 800 k-points): 38 s on 4 vCPUs (AMD EPYC).", "Together these used 6.8 vCPU-minutes."]}}